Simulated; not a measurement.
{"formula": "SrMnBi2", "space_group": "I4/mmm", "property": "dilute substitutional solute", "of": {"solute": "Hf"}, "method": {"name": "r²SCAN+rVV10 supercell, relaxed in a fixed cell and corrected for its strain", "program": "dft", "known_error": "In pure non-magnetic metals, plain r²SCAN missed 22 measured heats of solution by 0.13 eV on average and up to 0.5, 32 changes of volume by 0.6 Å³ and up to 3.8, with transition metals' the worst, and 18 bindings with a vacancy by 0.07 eV and up to 0.2, and all three heats at saturation were 0.3 to 0.7 eV too high; no compound was checked; no magnet was checked in this functional."}, "notes": ["One atom of Hf took the place of one of Mn or Sr or Bi in an antiferromagnetic supercell of 48 atoms that repeats every 10.2 Å, and the atoms were relaxed in the fixed cell. Each of four unlike sites was calculated.", "An element's sites are numbered in the order in which the structure lists them.", "The values leave out spin–orbit coupling.", "The remaining notes are on the crystal's structure and ground state.", "A real form can lie above another if it is made at high pressure or temperature. DFT can also misrank two forms, as r²SCAN puts rutile above anatase, and hcp Co above bcc.", "r²SCAN+rVV10 can give a metal moments that are too large, or that the real one lacks, and can choose the wrong order."], "caution": "The crystal's structure or ground state is in some doubt; see the notes after the results.", "structure": {"cell": {"a": 4.54, "c": 23.213}, "sites": [["Sr", "4e", 0, 0, 0.1147], ["Mn", "4d", 0, 0.5, 0.25], ["Bi", "4c", 0, 0.5, 0], ["Bi", "4e", 0, 0, 0.3243]], "relaxed_in": "r²SCAN+rVV10", "starting_structure": "a measured one from the Crystallography Open Database"}, "values": {"replaces": "Mn", "heat_of_solution_from_its_element_eV": 0.48, "chemical_potential_of_the_replaced_atom_for_that_heat_from_its_element_eV": -0.19, "heat_of_solution_at_saturation_eV": 0.96, "change_of_volume_Å3_per_solute_atom": 4.1, "solute_moment_μB": 0.4}, "ground_state": {"method": "r²SCAN+rVV10", "program": "dft", "energy_above_hull_meV_per_atom": 12, "magnetic_order": "antiferromagnetic"}, "notes_on_the_results": {"notes": ["Its heat of solution on Mn is 0.48 eV, counted from hcp Hf (space group P6_3/mmc). That is for the growth of the host that favours the solute most, with a chemical potential, counted from the element at 0 K, of −0.19 eV for Mn, in equilibrium with solid SrBi₂ (structure by analogy). The heat would be 0.90 eV on Sr, 1.75 eV on Bi1 and 3.28 eV on Bi2, in the growth that favours each. So those differences needn't be site preferences. The Hf prefers the site of Mn to that of Sr by 0.51 eV where the host is grown poorest in Mn, the site of Mn to that of Sr by 0.32 eV where it is poorest in Sr, and the site of Mn to that of Sr by 0.70 eV where it is poorest in Bi. At saturation the heat on Mn is 0.96 eV, with chemical potentials, counted from the elements at 0 K, of −0.40 eV for Hf and −0.11 eV for Mn, in equilibrium with solid SrHfBi₂ (structure by analogy). That heat depends on how stable solid SrHfBi₂ really is, for which only a predicted structure was used. The higher the heat at saturation, the less dissolves.", "With the Hf on Mn, relaxing moves the nearest atoms: 4 Bi by 0.06 Å outwards; 4 Mn by 0.05 Å inwards. The Hf stays on the site, and as nearest neighbours has 4 Bi at 2.91 Å and 4 Mn at 3.16 Å. By the cell's stress and the host's bulk modulus, each atom of Hf would swell the crystal by 4.1 Å³, or 14% of a mean atom's volume. The Hf has a moment of 0.40 μB. A real solute's may fluctuate or be screened, which this calculation can't show, and its size and heat depend on it. The cell has a net moment of 3.29 μB, against the solute's.", "On Sr the Hf would change the volume by −20.9 Å³, has next to no moment, and has 8 Bi at 3.10 to 3.46 Å and 4 Mn at 4.12 Å. On Bi1 it would change the volume by −0.4 Å³, has a moment of 0.39 μB, and has 4 Bi at 2.94 to 2.99 Å and 4 Sr at 3.65 to 3.69 Å. On Bi2 it would change the volume by −9.3 Å³, ends 1.27 Å off the site, has a moment of 0.90 μB, and has 4 Mn at 3.06 to 3.24 Å, 4 Bi at 3.36 to 3.53 Å and 4 Sr at 3.46 Å.", "No site between the atoms was calculated. Each cell was relaxed again after the Hf had been pushed 0.3 Å off its place, so that no symmetry could hold it. That gained no more than 0.02 eV. A lower form may still have been missed. Zero-point motion and the entropy of vibrations are left out.", "The remaining notes are on the crystal's structure and ground state.", "The crystal lies 12 meV per atom above another structure of this formula, one from the Materials Project in space group I4/mmm too but with its atoms arranged differently."]}, "run_times": {"this_property": ["Choice of a supercell: 3 s on 16 vCPUs (AMD EPYC).", "r²SCAN+rVV10 single point, 4 runs (spin-polarised): from 44 s (8 atoms, 720 k-points) to 19 min (48 atoms, 120 k-points) on 16 vCPUs, summing to 21 min.", "r²SCAN+rVV10 single point, 4 runs (48 atoms, 120 k-points, spin-polarised): 4.0 to 16 min each on 32 vCPUs, summing to 39 min.", "r²SCAN+rVV10 relaxation in a fixed cell, 12 runs (48 atoms, 12 k-points, spin-polarised): from 76 s (5 steps) to 11 min (9 steps) on 16 vCPUs, summing to 62 min.", "Together these used 43 vCPU-hours.", "Its runs, timed or not, include those on the perfect crystal, but not any shared ones behind its elements' energies and its competing phases."]}}